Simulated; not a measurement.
{"formula": "CeCoGa", "space_group": "C2/m", "property": "orbital make-up of the electronic states", "method": {"name": "r²SCAN, with Löwdin's projections of the states", "program": "our DFT code", "known_error": "In our tests on 61 crystals, our DFT code and VASP agreed within 0.05 eV on a centre and 1 point on a share nine times in ten, but another choice of orbitals often changes a share by 10 to 60% of itself, and typically moves a centre by 0.1 eV, or by 0.3 for an early metal's d and 0.7 for a metal's p."}, "notes": ["Our DFT code projects the states on free atoms' orbitals, made orthogonal by Löwdin's method, and our own script averages over energy, so counts and shares are approximate.", "A shell's centre is the mean energy of the middle 80% of its filled states, over all its element's atoms, and its marks are the means around their 10% and 90% points. Its count includes its share of the bonds, so a formally empty shell has one too.", "Energies are from the Fermi level, and states are counted down to −12 eV, or −17 for Ce 5d, Ga 4s and Ga 4p. A shell may have gaps between its marks, so its centre is a mean and needn't be a level. Weight in a distant band can pull a mark far out, and the centre too.", "Densities of states are of both spins, and are converged to about 5%, except beside narrow peaks and in dips. Those at the Fermi level are averaged over about 0.1 eV, so beside a steep edge they take in its tail.", "The rest of the states lies in shells that aren't named, such as most elements' outer s, or in no orbital, as between the atoms. Most metals' empty p shells aren't projected on, so their neighbours' counts and shares take in part of that weight.", "The d shell of Ce is wide enough to take in part of the neighbours' states, so its weight in the filled states and at the Fermi level can be too high.", "These states are calculated without spin–orbit coupling, which would split Ce 4f.", "The remaining notes are on the crystal's structure and ground state.", "r²SCAN leaves the 4f electron of trivalent Ce at the Fermi level, which can make an insulator a metal. A partly filled 4f shell has several states in r²SCAN, and a calculation can end in one that is up to 0.1 eV per atom above the lowest."], "caution": "The crystal's structure or ground state is in some doubt; see the notes after the results.", "values": {"filled_shells": {"Ce 5d": {"electrons_per_atom": 2.6, "centre_eV": -2.9, "lower_mark_eV": -6.0, "upper_mark_eV": -0.8}, "Ce 4f": {"electrons_per_atom": 1.1, "centre_eV": -1.64, "lower_mark_eV": -3.2, "upper_mark_eV": -0.2}, "Co 3d": {"electrons_per_atom": 7.8, "centre_eV": -2.58, "lower_mark_eV": -3.6, "upper_mark_eV": -1.3}, "Ga 4s": {"electrons_per_atom": 1.1, "centre_eV": -6.88, "lower_mark_eV": -8.1, "upper_mark_eV": -3.5}, "Ga 4p": {"electrons_per_atom": 2.1, "centre_eV": -2.6, "lower_mark_eV": -5.3, "upper_mark_eV": -0.8}}, "states_at_the_fermi_level_per_eV_per_atom": 0.64, "mean_states_per_eV_per_atom_in_ranges_from_the_fermi_level": {"−1.5 to 0 eV": 0.62, "−0.3 to 0 eV": 0.44, "0 to 0.3 eV": 1.93, "0 to 1.5 eV": 3.31}, "shares_at_the_fermi_level_percent": {"Ce 4f": 48, "Ce 5d": 21, "Co 3d": 17, "Ga 4p": 8, "Ga 4s": 1, "the rest": 5}, "states_at_the_fermi_level_per_eV_per_atom_of_its_element": {"Ce 5d": 0.4, "Ce 4f": 0.91, "Co 3d": 0.32, "Ga 4s": 0.016, "Ga 4p": 0.16}}, "structure": {"cell": {"a": 11.196, "b": 4.409, "c": 4.667, "beta": 109.19}, "sites": [["Ce", "4i", 0.1292, 0, 0.3504], ["Co", "4i", 0.1878, 0, 0.8287], ["Ga", "4i", 0.4154, 0, 0.1673]], "relaxed_in": "r²SCAN", "starting_structure": "a calculated one from the Materials Project"}, "ground_state": {"method": "r²SCAN", "program": "our DFT code", "energy_above_hull_meV_per_atom": 0, "magnetic_order": "none"}, "notes_on_the_results": {"notes": ["Within 1.5 eV of the Fermi level the density of states, per eV and atom and averaged over about 0.1 eV, is highest (5.79) at +0.65 eV. It stays above half of that from +0.23 to +1.18 eV. Within 1.5 eV of the Fermi level it is lowest (0.39) at −0.35 eV.", "The remaining notes are on the crystal's structure and ground state.", "Learned potentials relaxed some other structures of this formula and put them higher, and DFT didn't calculate them, so one may still be lower."]}, "run_times": {"this_property": ["Our DFT code, r²SCAN single point with density of states (6 atoms, 648 k-points, 3,840-point k-mesh for the density of states): 39 s on 16 vCPUs (AMD EPYC)."]}}